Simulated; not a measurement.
{"material": "HfO2 with Sc on 3.12% of the cation sites and H on 1.56% of the anion sites, stress-free", "series": ["HfO2 with 1 Sc on cation sites and 1 X on anion sites, in a cell of 32 formula units, stress-free: the element X changes", "Fluorite oxides with 1 Sc on cation sites and 1 H on anion sites, in a cell of 32 formula units, stress-free: the host changes", "HfO2 with 1 X on cation sites and 1 H on anion sites, in a cell of 32 formula units, stress-free: the element X changes", "HfO2 with n Sc on cation sites and n H on anion sites, in a cell of 32 formula units, stress-free: the number n changes"], "method": "Plane-wave PAW DFT in our DFT code, with static nuclei, in a neutral periodic cell of 32 formula units, Hf31ScO63H. Structures were searched with the learned potential PET-MAD, which also proposed the steps, and relaxed on r²SCAN+rVV10's forces at the k-point (¼, ¼, ¼). Values in r²SCAN, PBEsol and LDA are each relaxed again in that functional, on its own lattice, and HSE06's are single points on the r²SCAN+rVV10 structures. Energies, gaps and charges are taken on four k-points that include Γ, after a search for lower electronic states, which also tries spin in the main method, and in the others if the gap is narrow. A gap is between the last filled and the first empty level there, a defect's included. The smooth cutoff is centred at 570 eV, or 510 eV in HSE06. The cell's edges are free and its angles held. The polar phase's long axis is a, its polar and spacer layers alternate along b, and its polar axis is c. Space groups are those of the pure oxides. The starting state was tested for a plateau by relaxing its atoms further, towards 0.001 eV/Å, and then its cell if they moved, and any fall of over 0.5 meV per formula unit was kept. The reversed states and any minimum on a route weren't tested so. The cations are in one fixed quasi-random arrangement. Coordinations are Hoppe's effective ones, with their weighted bond lengths. The dopants' and vacancies' sites aren't searched again in the reversed state, so it can differ in energy. Uniform reversal is a climbing elastic band on which the rows of anions along c are held in step, as is the ions' net shift along a and b. The atoms are otherwise free. A barrier is its top over the starting state. That top wasn't tested for a second unstable direction, so a lower way may lie beside it. The polarisation is half the charge that a reversal moves along c, by Berry phases. Those phases, and the images' and the reversed state's energies, are at (¼, ¼, ¼). The steepest slope is the field along c at which the band's own path would run downhill throughout. Nothing is relaxed in a field, so it only estimates the intrinsic coercive field. Real films switch by nuclei and moving walls, at lower fields. The free path holds no atoms, and its barrier depends on the cell's size. It was searched with PET-MAD, on which its way between the saddles rests. The other methods have only the saddle that is highest in the main one.", "known_errors": ["The checks against measurements give mean differences, for r²SCAN+rVV10 unless another method is named. Our marks were set beforehand. A value's is in brackets, and changes between compositions or stresses have to be within 50% of their size, with 80% going the right way.", "The polarisation by the tetragonal route, against spontaneous ones inferred from Y-doped HfO2 films: 12% off on 3 values (mark 20%). This met our marks.", "That polarisation, against √3 times the remanent one of (111) HfO2 films with Ce, Y or Zr: 2.1 times as large on 5 values (mark 20%); the changes are 46% off; 2 of 2 go the right way. This missed our marks. A remanent value counts only the part of a film that is polar and switches.", "The steepest slope of a uniform reversal's energy against its polarisation, on the route where it's least, against the coercive fields along c of (111) HfO2 films with Ce, Y or Zr: 7.7 times as large on 5 values (mark 50%). This missed our marks. Films switch by nuclei and moving walls.", "Barriers have no measured values. Other dopants weren't checked, nor the effects of vacancies or strain.", "VASP's r²SCAN+rVV10 differs by 4% on 22 barriers (of 74 meV per formula unit on average).", "In undoped crystals, on 24 barriers (of 106 meV per formula unit on average), the differences from the RPA are 5% for r²SCAN+rVV10, 7% for r²SCAN, 5% for PBEsol, 9% for LDA and 12% for HSE06.", "The free path is searched twice, the second time harder, and the lower sound one is kept. ", "Our DFT code warns that the Berry phases' mesh is coarse, but 2×2×4 k-points changed 15 polarisations by 0.3% at most.", "Another quasi-random arrangement of the dopants changed 48 uniform barriers by 11% on average, and 37 meV per formula unit at most."], "starting_state": {"r²SCAN+rVV10": {"a_b_c_A": [5.226, 5.017, 5.045], "volume_per_cation_site_A3": 33.07, "by_element": {"Sc": {"coordination": 6.9, "bond_A": 2.15, "bader_charge_e": 2.11}, "Hf": {"coordination": 6.8, "bond_A": 2.13, "bader_charge_e": 2.73}, "O": {"coordination": 3.4, "bond_A": 2.129, "bader_charge_e": -1.37}, "H": {"coordination": 3.0, "bond_A": 2.174, "bader_charge_e": -0.66}}, "mean_anion_shifts_from_fluorite_A": {"tetragonal_along_a": 0.349, "polar_along_c": 0.283, "antipolar_along_c": 0.284}}, "gap_eV": {"r²SCAN+rVV10": 4.79, "HSE06": 5.97}}, "uniform_reversal": {"by the tetragonal structure": {"motion": "The threefold oxygens go back through their fluorite sites, and the same layers end polar.", "barrier_meV_per_formula_unit": {"r²SCAN+rVV10": 82.1, "r²SCAN": 81.7, "PBEsol": 76.6, "LDA": 75.2, "HSE06": 77.1}, "polarisation_uC_per_cm2": {"r²SCAN+rVV10": 52.6, "r²SCAN": 51.0, "PBEsol": 53.2, "LDA": 55.5}, "steepest_slope_as_a_field_there_and_back_MV_per_cm": {"r²SCAN+rVV10": [19.0, 18.4], "r²SCAN": [18.8, 18.0], "PBEsol": [17.8, 17.2], "LDA": [18.7, 18.2]}, "reversed_state's_energy_meV_per_formula_unit": {"r²SCAN+rVV10": 2.8, "r²SCAN": 2.8, "PBEsol": 2.8, "LDA": 3.0}, "r²SCAN+rVV10": {"tetragonal_minimum": "yes", "anions'_mean_travel_against_the_cations_A": 0.568, "effective_charge_of_an_anion_over_that_travel_e": -1.91, "images": {"charge_switched_uC_per_cm2": [0.0, 6.8, 13.4, 20.4, 28.2, 35.7, 51.4, 69.4, 76.5, 84.3, 91.5, 98.3, 105.2], "energy_meV_per_formula_unit": [0.0, 9.6, 32.6, 58.9, 76.9, 81.1, 77.9, 82.1, 78.7, 62.3, 36.4, 12.9, 2.8], "largest_force_left_eV_per_A": 0.04}}, "top": {"r²SCAN+rVV10": {"a_b_c_A": [5.188, 5.047, 5.051], "volume_per_cation_site_A3": 33.07, "by_element": {"Sc": {"coordination": 6.5, "bond_A": 2.132, "bader_charge_e": 2.11}, "Hf": {"coordination": 6.4, "bond_A": 2.128, "bader_charge_e": 2.73}, "O": {"coordination": 3.2, "bond_A": 2.128, "bader_charge_e": -1.37}, "H": {"coordination": 2.4, "bond_A": 2.087, "bader_charge_e": -0.64}}, "mean_anion_shifts_from_fluorite_A": {"tetragonal_along_a": 0.284, "polar_along_c": -0.083, "antipolar_along_c": -0.054}}, "gap_eV": {"r²SCAN+rVV10": 5.01, "HSE06": 6.11}}}, "with the layers changing roles": {"motion": "The spacer layers turn polar as the polar ones turn into spacers. Halfway is the Pbcn structure, or the tetragonal one where the antipolar shift vanishes.", "barrier_meV_per_formula_unit": {"r²SCAN+rVV10": 97.2, "r²SCAN": 70.1, "PBEsol": 94.8, "LDA": 139.5, "HSE06": 56.8}, "HSE06_along_the_band": {"about": "The r²SCAN+rVV10 top is image 8, where the start is 0. HSE06 was run on each inner image whose r²SCAN+rVV10 energy over the start is positive and exceeds 80% of HSE06's at that top, and its highest counts as its top. Its own path wasn't relaxed.", "energy_by_image_meV_per_formula_unit": {"2": 37.7, "3": 55.0, "4": 52.2, "5": 24.6, "6": 4.3, "7": 25.0, "8": 53.9, "9": 56.8, "10": 42.2}}, "another_way": "In r²SCAN+rVV10 this band keeps an antipolar shift halfway, as the Pbcn structure does. A second band to the same state, begun by the tetragonal structure, has a barrier of 86.3 meV per formula unit. So this route's other values aren't for the lowest way to that state.", "polarisation_uC_per_cm2": {"r²SCAN+rVV10": 53.1, "r²SCAN": 51.3, "PBEsol": 53.5, "LDA": 56.1}, "steepest_slope_as_a_field_there_and_back_MV_per_cm": {"r²SCAN+rVV10": [18.2, 16.8], "r²SCAN": [18.4, 18.5], "PBEsol": [17.5, 16.3], "LDA": [23.3, 21.9]}, "reversed_state's_energy_meV_per_formula_unit": {"r²SCAN+rVV10": 9.3, "r²SCAN": 9.1, "PBEsol": 8.7, "LDA": 9.6}, "antipolar_shift_near_halfway_A": {"r²SCAN+rVV10": 0.4, "r²SCAN": 0.4, "PBEsol": 0.4, "LDA": 0.39}, "r²SCAN+rVV10": {"anions'_mean_travel_against_the_cations_A": 0.568, "effective_charge_of_an_anion_over_that_travel_e": -1.93, "images": {"charge_switched_uC_per_cm2": [0.0, 10.5, 21.9, 31.7, 38.8, 47.7, 53.0, 58.4, 68.0, 75.1, 84.5, 95.8, 106.2], "energy_meV_per_formula_unit": [0.0, 17.9, 59.0, 88.7, 96.6, 84.1, 73.6, 84.3, 97.3, 89.8, 63.3, 25.6, 9.3], "largest_force_left_eV_per_A": 0.04}}, "top": {"r²SCAN+rVV10": {"a_b_c_A": [5.501, 4.994, 5.116], "volume_per_cation_site_A3": 35.14, "by_element": {"Sc": {"coordination": 5.9, "bond_A": 2.103, "bader_charge_e": 2.12}, "Hf": {"coordination": 5.8, "bond_A": 2.084, "bader_charge_e": 2.73}, "O": {"coordination": 2.9, "bond_A": 2.084, "bader_charge_e": -1.37}, "H": {"coordination": 2.8, "bond_A": 2.126, "bader_charge_e": -0.66}}, "mean_anion_shifts_from_fluorite_A": {"tetragonal_along_a": 0.479, "polar_along_c": -0.091, "antipolar_along_c": 0.311}}, "gap_eV": {"r²SCAN+rVV10": 5.16, "HSE06": 6.31}}}, "across the cation planes": {"motion": "The threefold oxygens go on through a plane of cations, by the Pbcm structure. That moves charge the opposite way to the other two routes.", "barrier_meV_per_formula_unit": {"r²SCAN+rVV10": 162.7, "r²SCAN": 176.0, "PBEsol": 165.0, "LDA": 161.4, "HSE06": 193.5}, "polarisation_uC_per_cm2": {"r²SCAN+rVV10": 67.4, "r²SCAN": 68.6, "PBEsol": 67.1, "LDA": 66.8}, "steepest_slope_as_a_field_there_and_back_MV_per_cm": {"r²SCAN+rVV10": [17.1, 17.1], "r²SCAN": [17.9, 18.0], "PBEsol": [17.5, 17.5], "LDA": [17.9, 17.9]}, "reversed_state's_energy_meV_per_formula_unit": {"r²SCAN+rVV10": -0.1, "r²SCAN": 0.0, "PBEsol": -0.1, "LDA": -0.1}, "r²SCAN+rVV10": {"anions'_mean_travel_against_the_cations_A": 0.694, "effective_charge_of_an_anion_over_that_travel_e": -2.01, "images": {"charge_switched_uC_per_cm2": [0.0, 8.2, 19.2, 33.8, 50.3, 67.5, 84.5, 101.0, 115.6, 126.7, 134.8], "energy_meV_per_formula_unit": [0.0, 10.6, 44.0, 95.3, 143.3, 162.7, 143.6, 96.1, 44.7, 10.8, -0.1], "largest_force_left_eV_per_A": 0.05}}, "top": {"r²SCAN+rVV10": {"a_b_c_A": [5.258, 4.973, 4.939], "volume_per_cation_site_A3": 32.28, "by_element": {"Sc": {"coordination": 6.0, "bond_A": 2.1, "bader_charge_e": 2.09}, "Hf": {"coordination": 6.1, "bond_A": 2.111, "bader_charge_e": 2.72}, "O": {"coordination": 3.1, "bond_A": 2.097, "bader_charge_e": -1.36}, "H": {"coordination": 2.1, "bond_A": 2.088, "bader_charge_e": -0.66}}, "mean_anion_shifts_from_fluorite_A": {"tetragonal_along_a": 0.367, "polar_along_c": 0.617, "antipolar_along_c": 0.617}}, "gap_eV": {"r²SCAN+rVV10": 4.89, "HSE06": 5.91}}}}, "easiest_uniform_route": {"r²SCAN+rVV10": "by the tetragonal structure", "r²SCAN": "with the layers changing roles", "PBEsol": "by the tetragonal structure", "HSE06": "with the layers changing roles", "note": "r²SCAN+rVV10 counts the second band with the layers changing roles. The other methods have only the first bands."}, "lowest_free_path_found": {"search": "PET-MAD relaxed 14 paths, towards 3 reversed states. The one that was kept, by its r²SCAN+rVV10 top, began as the route across the cation planes, taken by single rows of oxygen. It has 6 high summits in PET-MAD, of which r²SCAN+rVV10 refined 1. No path began from the second, lower band with the layers changing roles, which might have led to a lower one.", "barrier_meV_per_formula_unit": {"r²SCAN+rVV10": 59.4, "r²SCAN": 63.8, "PBEsol": 58.4, "LDA": 58.0}, "PET-MAD": {"deepest_well_on_the_way_under_both_polar_states_meV_per_formula_unit": 12}, "r²SCAN+rVV10": {"barrier_eV_per_cell": 1.9, "barrier_over_the_lowest_uniform_one": 0.72, "rows_of_oxygen_at_the_top": {"under a fifth of the way": 5, "on their way": 3, "over four fifths of the way": 0}}, "top": {"r²SCAN+rVV10": {"a_b_c_A": [5.221, 4.99, 5.039], "volume_per_cation_site_A3": 32.82, "by_element": {"Sc": {"coordination": 6.9, "bond_A": 2.145, "bader_charge_e": 2.1}, "Hf": {"coordination": 6.7, "bond_A": 2.128, "bader_charge_e": 2.72}, "O": {"coordination": 3.4, "bond_A": 2.125, "bader_charge_e": -1.36}, "H": {"coordination": 3.0, "bond_A": 2.183, "bader_charge_e": -0.65}}, "mean_anion_shifts_from_fluorite_A": {"tetragonal_along_a": 0.35, "polar_along_c": 0.448, "antipolar_along_c": 0.452}}, "gap_eV": {"r²SCAN+rVV10": 4.84, "HSE06": 5.94}}}, "changes": {"from": "HfO2, stress-free", "the barrier to uniform reversal by the tetragonal structure, in meV per formula unit": {"r²SCAN+rVV10": -3.5, "r²SCAN": -2.9, "PBEsol": -3.2, "LDA": -3.7, "HSE06": -3.1, "methods_agree_on_the_sign": "yes"}, "the barrier to uniform reversal with the layers changing roles, in meV per formula unit": {"r²SCAN+rVV10": 4.4, "r²SCAN": 4.6, "PBEsol": 4.5, "LDA": 4.9, "HSE06": 4.8, "methods_agree_on_the_sign": "yes"}, "the barrier to uniform reversal across the cation planes, in meV per formula unit": {"r²SCAN+rVV10": -5.0, "r²SCAN": -6.0, "PBEsol": -5.5, "LDA": -4.8, "HSE06": -6.6, "methods_agree_on_the_sign": "yes"}, "the barrier on the lowest free path found, in meV per formula unit": {"r²SCAN+rVV10": -1.5, "r²SCAN": -1.6, "PBEsol": -1.6, "LDA": -1.7, "HSE06": -2.0, "methods_agree_on_the_sign": "too close to tell"}, "the polarisation that reverses by the tetragonal structure, in μC/cm²": {"r²SCAN+rVV10": -1.3, "r²SCAN": -1.2, "PBEsol": -1.2, "LDA": -1.4, "methods_agree_on_the_sign": "yes"}, "the polarisation that reverses across the cation planes, in μC/cm²": {"r²SCAN+rVV10": -0.8, "r²SCAN": -0.7, "PBEsol": -0.6, "LDA": -0.6, "methods_agree_on_the_sign": "yes"}}, "r²SCAN+rVV10_structure_at_the_top_by_the_tetragonal_structure": {"cell_A": [[10.377, 0.0, 0.0], [0.0, 10.094, 0.0], [0.0, 0.0, 10.102]], "fractional_positions": {"Sc": "0.9969 0.0071 0.0296", "Hf": "0.9960 0.0015 0.5239; 0.0032 0.2457 0.2729; 0.0064 0.2440 0.7773; 0.9958 0.5011 0.0250; 0.9973 0.4976 0.5213; 0.0049 0.7512 0.2706; 0.0074 0.7455 0.7702; 0.2521 0.0000 0.2712; 0.2557 0.0025 0.7766; 0.2450 0.2461 0.0244; 0.2447 0.2488 0.5252; 0.2512 0.5018 0.2745; 0.2546 0.5029 0.7773; 0.2449 0.7496 0.0250; 0.2462 0.7512 0.5245; 0.4984 0.0025 0.0255; 0.4945 0.0029 0.5232; 0.4999 0.2487 0.2742; 0.5046 0.2514 0.7738; 0.4946 0.5012 0.0264; 0.4935 0.5020 0.5242; 0.5025 0.7473 0.2768; 0.5089 0.7484 0.7745; 0.7537 0.9997 0.2710; 0.7498 0.0071 0.7677; 0.7465 0.2454 0.0235; 0.7469 0.2515 0.5202; 0.7535 0.4994 0.2754; 0.7564 0.5027 0.7735; 0.7431 0.7434 0.0304; 0.7493 0.7494 0.5238", "O": "0.1463 0.1236 0.1501; 0.0993 0.1205 0.3979; 0.1483 0.1173 0.6466; 0.1058 0.1172 0.8971; 0.0926 0.3685 0.1380; 0.1522 0.3696 0.3892; 0.0919 0.3633 0.6366; 0.1569 0.3651 0.8865; 0.1462 0.6200 0.1454; 0.0996 0.6209 0.3949; 0.1501 0.6201 0.6471; 0.1018 0.6159 0.8954; 0.0984 0.8682 0.1359; 0.1543 0.8678 0.3852; 0.0937 0.8643 0.6313; 0.1591 0.8597 0.8785; 0.3968 0.1302 0.1449; 0.3482 0.1305 0.3946; 0.3985 0.1347 0.6444; 0.3540 0.1327 0.8960; 0.3421 0.3836 0.1357; 0.4025 0.3836 0.3861; 0.3418 0.3868 0.6350; 0.4070 0.3865 0.8845; 0.3962 0.6305 0.1478; 0.3496 0.6302 0.3966; 0.4008 0.6342 0.6467; 0.3529 0.6326 0.8971; 0.3465 0.8841 0.1344; 0.4040 0.8827 0.3866; 0.3441 0.8871 0.6345; 0.4126 0.8863 0.8840; 0.6467 0.1152 0.1425; 0.5991 0.1196 0.3928; 0.6471 0.1251 0.6431; 0.6020 0.1196 0.8931; 0.5920 0.3621 0.1343; 0.6511 0.3678 0.3861; 0.5939 0.3723 0.6377; 0.6585 0.3666 0.8853; 0.6443 0.6156 0.1506; 0.6006 0.6215 0.4004; 0.6511 0.6261 0.6507; 0.6030 0.6205 0.9009; 0.5947 0.8636 0.1371; 0.6550 0.8675 0.3879; 0.5967 0.8745 0.6400; 0.6704 0.8674 0.8878; 0.8936 0.1338 0.1485; 0.8493 0.1261 0.3976; 0.8974 0.1297 0.6463; 0.8531 0.1252 0.8956; 0.8413 0.3863 0.1322; 0.9014 0.3787 0.3856; 0.8418 0.3854 0.6328; 0.9075 0.3856 0.8831; 0.8959 0.6306 0.1459; 0.8497 0.6272 0.3967; 0.9021 0.6275 0.6440; 0.8538 0.6418 0.8923; 0.8465 0.8825 0.1317; 0.9032 0.8794 0.3891; 0.8483 0.8780 0.6468", "H": "0.9210 0.8861 0.8806"}}, "run_times": ["tighter r²SCAN+rVV10 relaxations of the phases in our DFT code, 5 runs (96 atoms): 62 to 108 s each on 8 vCPUs (AMD EPYC 9755).", "one route's r²SCAN+rVV10 relaxations and elastic bands in our DFT code, with starts and steps from PET-MAD, 4 runs (96 atoms): 702 to 1,156 s each on 8 vCPUs (AMD EPYC 9755).", "a search for paths with PET-MAD, and its r²SCAN+rVV10 saddles in our DFT code, 2 runs (96 atoms): 1,084 to 1,669 s each on 16 vCPUs (AMD EPYC 9755).", "r²SCAN+rVV10 single points in our DFT code, with a search for lower electronic states and Bader charges (96 atoms): 2,385 s on 8 vCPUs (AMD EPYC 9755).", "the phases, bands and saddle relaxed again in r²SCAN, in our DFT code, with steps from PET-MAD (96 atoms): 3,057 s on 8 vCPUs (AMD EPYC 9755).", "tighter r²SCAN relaxations of the phases in our DFT code (96 atoms): 399 s on 8 vCPUs (AMD EPYC 9755).", "r²SCAN single points in our DFT code, with a search for lower electronic states (96 atoms): 967 s on 8 vCPUs (AMD EPYC 9755).", "the phases, bands and saddle relaxed again in PBEsol, in our DFT code, with steps from PET-MAD (96 atoms): 1,627 s on 8 vCPUs (AMD EPYC 9755).", "tighter PBEsol relaxations of the phases in our DFT code (96 atoms): 257 s on 8 vCPUs (AMD EPYC 9755).", "PBEsol single points in our DFT code, with a search for lower electronic states (96 atoms): 245 s on 8 vCPUs (AMD EPYC 9755).", "the phases, bands and saddle relaxed again in LDA, in our DFT code, with steps from PET-MAD (96 atoms): 1,866 s on 8 vCPUs (AMD EPYC 9755).", "tighter LDA relaxations of the phases in our DFT code (96 atoms): 368 s on 8 vCPUs (AMD EPYC 9755).", "LDA single points in our DFT code, with a search for lower electronic states (96 atoms): 308 s on 8 vCPUs (AMD EPYC 9755).", "HSE06 single points in our DFT code, with a search for lower electronic states, 2 runs (96 atoms): 83 to 89 s each on one H100.", "r²SCAN+rVV10 single points in our DFT code, with a search for lower electronic states and Berry phases (96 atoms): 2,640 s on 8 vCPUs (AMD EPYC 9755).", "r²SCAN single points in our DFT code, with a search for lower electronic states and Berry phases (96 atoms): 3,156 s on 8 vCPUs (AMD EPYC 9755).", "PBEsol single points in our DFT code, with a search for lower electronic states and Berry phases (96 atoms): 854 s on 8 vCPUs (AMD EPYC 9755).", "LDA single points in our DFT code, with a search for lower electronic states and Berry phases (96 atoms): 734 s on 8 vCPUs (AMD EPYC 9755).", "r²SCAN+rVV10 single points in our DFT code, with a search for lower electronic states (96 atoms): 247 s on 8 vCPUs (AMD EPYC 9755)."]}